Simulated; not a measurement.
{"formula": "Y2Ir2Si", "space_group": "C2/c", "property": "electric field gradients and quadrupole couplings", "method": {"name": "r²SCAN", "program": "dft", "known_error": "These runs use's own PAW data, which differ from the ground state's."}, "notes": ["The gradients are for atoms at rest. Vzz is the tensor's principal value of largest size. A coupling is the size of eQVzz/h, for the isotope's tabulated quadrupole moment Q (Stone, IAEA, INDC(NDS)-0833, 2021).", "Spin–orbit coupling is left out, which can move the gradients at and beside Ir. In our tests it moved some heavy elements' by next to nothing, and Bi's in Bi₂Se₃ by over half."], "caution": "Some of these results are doubtful; see the notes after them.", "values": {"sites": {"Y": {"Vzz_1e21_V_per_m2": 9.16, "asymmetry": 0.9}, "Ir": {"Vzz_1e21_V_per_m2": 35.1, "asymmetry": 0.94, "Vzz_axis": "at 88° to its shortest bond (to Si)", "isotope": "191Ir", "quadrupole_coupling_size_MHz": 693, "highest_NQR_line_MHz": 395}, "Si": {"Vzz_1e21_V_per_m2": -2.91, "asymmetry": 0.25}}}, "structure": {"cell": {"a": 9.753, "b": 5.489, "c": 7.534, "beta": 102.06}, "sites": [["Y", "8f", 0.1496, 0.1364, 0.1494], ["Ir", "8f", 0.1286, 0.3647, 0.5049], ["Si", "4e", 0, 0.6097, 0.25]], "relaxed_in": "r²SCAN", "starting_structure": "a calculated one from the Alexandria database"}, "ground_state": {"method": "r²SCAN", "program": "dft", "energy_above_hull_meV_per_atom": 23, "magnetic_order": "none"}, "notes_on_the_results": {"notes": ["By Löwdin's projections in the DFT code, Ir's d orbitals hold 8.15 electrons, and dxy + dx²−y² − (dxz + dyz)/2 − dz² is −0.17, with z along the axis of Vzz. These counts move charge from anions to cations, so they compare only between sites with like neighbours, and to about 0.03 electron. A positive imbalance makes Vzz more positive, but uneven p orbitals, which aren't counted, often outweigh it.", "The gradient at Ir is less sure than the known error says.", "At Y and Si, a coarser mesh of k-points may change the gradient by up to a quarter, or by 0.04 × 10²¹ V/m² where it is small.", "Where the asymmetry is near 1, Vzz's sign and axis say little."]}, "run_times": {"this_property": ["r²SCAN single point with electric field gradients (10 atoms, 2,250 k-points): 67 s on 16 vCPUs (Intel Xeon).", "r²SCAN single point with electric field gradients on a coarser k-mesh as a check (10 atoms, 1,008 k-points): 4.4 min on 4 vCPUs (Intel Xeon).", "r²SCAN single point (10 atoms, 480 k-points): 13 s on 16 vCPUs (AMD EPYC).", "Together these used 39 vCPU-minutes."]}}